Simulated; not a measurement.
{"formula": "Li4(BH4)(NH2)3", "space_group": "I2_13", "property": "Seebeck coefficient against doping and temperature", "of": {"carriers": "electrons"}, "method": {"name": "Boltzmann equation at a constant relaxation time, on r²SCAN's bands with spin–orbit coupling", "program": "The DFT code and BoltzTraP2 26.3.1", "known_error": "In our only tests with gaps over 1 eV in r²SCAN, on three oxides and TiCoSb, whose gaps reach 2.2 eV, it fell short of all 14 measured coefficients, typically by a third."}, "notes": ["BoltzTraP2 interpolated the bands from 34 k-points that symmetry leaves distinct, and misses further points near the edges by about 2 meV.", "Each mass is that of one parabolic band with as many electrons and the same conductivity or Seebeck coefficient.", "While one sign of carrier conducts, the coefficient depends on how the relaxation time changes with energy, and not on its length. The second set of values has scattering in proportion to the density of states, which in doped crystals missed measurements by more, nearly always falling short, and sometimes had the wrong sign.", "The highest power factor is sought among the dopings of 10¹⁷ to 10²¹ per cm³ that give the coefficient the carriers' own sign, and leave the Fermi level within 0.5 eV of the gap.", "Doping only moves the Fermi level in the static crystal's bands, which is crude at 10²¹ per cm³. Phonon drag and polarons are left out, and whether the crystal can be so doped or so heated isn't calculated.", "The remaining notes are on the crystal's structure and ground state.", "The gap in r²SCAN is typically 20 to 30% too narrow, by our tests."], "caution": "The crystal's structure or ground state is in some doubt; see the notes after the results.", "structure": {"cell": {"a": 10.472}, "sites": [["Li", "8a", 0.267, 0.267, 0.267], ["Li", "12b", 0.7304, 0, 0.25], ["Li", "12b", 0.9676, 0, 0.25], ["B", "8a", 0.1385, 0.1385, 0.1385], ["N", "24c", 0.1104, 0.3675, 0.8475], ["H", "8a", 0.0713, 0.0713, 0.0713], ["H", "24c", 0.0547, 0.4468, 0.8568], ["H", "24c", 0.0721, 0.3346, 0.3689], ["H", "24c", 0.1056, 0.1324, 0.2501]], "relaxed_in": "r²SCAN", "starting_structure": "a measured one from the Crystallography Open Database"}, "values": {"net_doping_per_cm3": [1e+18, 1e+19, 1e+20, 1e+21], "seebeck_coefficient_microvolt_per_K": {"300 K": [-432, -240, -84, -17], "600 K": [-523, -327, -147, -27], "900 K": [-576, -379, -190, -34]}, "seebeck_coefficient_with_scattering_by_density_of_states_microvolt_per_K": {"300 K": [-381, -193, -53, 3], "600 K": [-471, -275, -102, 8], "900 K": [-521, -324, -139, 7]}, "conductivity_over_relaxation_time_1e18_per_ohm_m_s": {"300 K": [0.044, 0.44, 4.1, 29], "600 K": [0.041, 0.41, 3.9, 27], "900 K": [0.039, 0.39, 3.7, 24]}, "fermi_level_above_the_conduction_band_bottom_eV": {"300 K": [-0.06, 0.0, 0.12, 0.48], "600 K": [-0.19, -0.06, 0.1, 0.47], "900 K": [-0.33, -0.15, 0.06, 0.45]}, "conductivity_mass_in_electron_masses": {"300 K": [0.64, 0.65, 0.68, 0.97], "600 K": [0.68, 0.68, 0.72, 1.0], "900 K": [0.73, 0.73, 0.76, 1.2]}, "seebeck_mass_in_electron_masses": {"300 K": [0.62, 0.62, 0.63, 0.57], "600 K": [0.63, 0.63, 0.64, 0.45], "900 K": [0.63, 0.63, 0.63, 0.38]}, "highest_power_factor_over_relaxation_time_1e10_W_per_m_K2_s": {"300 K": 3.2, "600 K": 8.5, "900 K": 14}, "doping_at_that_power_factor_per_cm3": {"300 K": 4e+19, "600 K": 1e+20, "900 K": 2e+20}, "seebeck_coefficient_at_that_power_factor_microvolt_per_K": {"300 K": -137, "600 K": -139, "900 K": -151}, "gap_of_these_bands_eV": 4.25}, "ground_state": {"method": "r²SCAN", "program": "dft", "energy_above_hull_meV_per_atom": 5, "magnetic_order": "none"}, "notes_on_the_results": {"notes": ["The bands have a gap of 4.25 eV, against a gap of 4.25 eV without spin–orbit coupling.", "Within 0.3 eV of their bottom, the conduction bands have minima at Γ (one valley).", "The remaining notes are on the crystal's structure and ground state.", "Its volume ends 6% smaller than in the measured structure from which it began, which is beyond the usual error."]}, "run_times": {"this_property": ["r²SCAN+SOC single point with band energies, 3 runs (72 atoms, 3×3×3 k-mesh): from 26 s (bands at 8 k-points) to 1.9 min (bands at 43 k-points) on 16 vCPUs (Intel Xeon), summing to 2.8 min.", "BoltzTraP2, band interpolation and Boltzmann transport (72 atoms, 30 bands, 34 irreducible k-points): 7 s on 4 vCPUs (AMD EPYC).", "BoltzTraP2, band interpolation and search for valleys (72 atoms, 30 bands, 34 irreducible k-points): 2 s on 4 vCPUs (AMD EPYC).", "Together these used 45 vCPU-minutes."]}}